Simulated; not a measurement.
{"formula": "ErPdAl", "space_group": "P-62m", "property": "optical response and colour of a metal", "method": {"name": "r²SCAN", "program": "our DFT code", "known_error": "In our tests on 21 metals, its reflectance near 633 nm missed the measured one by 4 percentage points in the median, but by 19 to 28 in copper, TiN and AuAl₂, and in an earlier test by 38 in VN."}, "notes": ["The spectrum is that of independent particles, without local fields or spin–orbit coupling. The free electrons' damping isn't calculated, but taken as 0.1 eV. The transitions between bands are smeared by 0.1 eV, and their lifetimes, which would smooth peaks and dips, are left out.", "A reflectance is a flat surface's at normal incidence, and the colour is that of its mirror reflection in daylight. They and ε are means over polarisations. The film is free-standing and has that mean ε, and the sunlight is AM1.5G. The sphere is far smaller than the wavelength, and a value for a range is a mean over photon energy.", "The 4f electrons of Er are held in the core, so every transition from or to them is missing.", "The lowest plasmon is taken as the first energy at which ε₁ rises through zero with an ε₂ under 2, or under 5 if that zero is sharp. The strongest peak of energy loss can lie far higher. Over 8 eV ε₁ often grazes zero, so the plasmon can be many eV wide, and another zero could have counted. Its energy hasn't been tested against measurement.", "The remaining notes are on the crystal's structure and ground state.", "A real form can lie above another if it is made at high pressure or temperature. DFT can also misrank two forms, as r²SCAN puts rutile above anatase, and hcp Co above bcc.", "Er is calculated as trivalent, with its 4f electrons held in the core, so their moment and levels are left out. Its PAW file is pslibrary's, regenerated with an added f projector that was set by agreement with VASP."], "caution": "The crystal's structure or ground state is in some doubt; see the notes after the results.", "structure": {"cell": {"a": 7.16, "c": 3.915}, "sites": [["Er", "3f", 0.4159, 0, 0], ["Pd", "1a", 0, 0, 0], ["Pd", "2d", "1/3", "2/3", 0.5], ["Al", "3g", 0.7601, 0, 0.5]], "relaxed_in": "r²SCAN", "starting_structure": "a calculated one from the Materials Project"}, "values": {"unscreened_plasma_energy_of_free_electrons_eV": 4.49, "least_unscreened_plasma_energy_over_polarisations_eV": 3.73, "polarisation_of_plasmon_and_onset": "along c", "lowest_plasmon_eV": 14.89, "interband_onset_eV": null, "reflectance_percent": {"450 nm": 46, "550 nm": 48, "633 nm": 50, "650 nm": 49}, "permittivity_at_633_nm": {"ε1": -0.62, "ε2": 14}, "interband_ε2": {"0.5 eV": 50, "0.75 eV": 39, "1 eV": 30, "1.25 eV": 27, "1.5 eV": 16, "2 eV": 14, "3 eV": 13, "5 eV": 6.6}, "plasmonic_quality_−ε1/ε2_at_633_nm": 0.04, "colour_CIELAB": {"L*": 75, "a*": 0, "b*": 2, "C*": 2}, "sunlight_absorbed_by_an_opaque_piece_percent": 40, "daylight_through_a_10_nm_film_percent": 32, "width_of_hyperbolic_range_eV": 0.0, "absorption_of_a_small_sphere_in_water_um2_per_um3": {"400 to 700 nm": 19, "700 to 1350 nm": 6.9}, "mean_interband_ε2_from_800_to_2500_nm": 31}, "ground_state": {"method": "r²SCAN", "program": "our DFT code", "energy_above_hull_meV_per_atom": 13, "magnetic_order_without_4f_moments": "none"}, "notes_on_the_results": {"notes": ["The free electrons' plasma energy is 4.49 eV (3.7 across c and 5.7 along c). The plasmon is given for light polarised along c, where the crystal conducts best. That polarisation's ε₁ first rises through zero at 1.74 eV, but with an ε₂ of 8.5 that is too damped to count as a plasmon. The lowest zero that is sharp, or has little loss, is the plasmon at 14.89 eV.", "For light polarised along c, the ε₂ of the transitions between bands is already over 1 at 0.3 eV, the lowest energy that is looked at, so no onset is given. A clear window, in which it stays under 1 just above the plasmon, is looked for only where the plasmon lies under 5 eV.", "At 633 nm, by axis, ε is −2.4 + 12i across c and 2.9 + 17i along c.", "The absorption of a small sphere of it in water has no strong, clear peak between 0.5 and 5 eV, but rises to 71 μm² per μm³ by 5 eV. The sphere's plasmon needs ε₁ near −3.5 and a small ε₂.", "From 2.70 eV to 3.52 eV, ε₁ is negative for one polarisation and positive for another, and that is the widest of several such stretches. But to count as hyperbolic it has to be larger in size than ε₂ in both, and no such range is 0.05 eV wide. Within that stretch it comes nearest at 2.98 eV, where ε is −2.3 + 14i across c and 2.0 + 12i along c.", "The remaining notes are on the crystal's structure and ground state.", "The crystal lies 13 meV per atom above another structure of this formula, one from the Materials Project in space group Pnma."]}, "run_times": {"this_property": ["Our DFT code, r²SCAN single point with independent-particle optics (9 atoms, 396 k-points, 81 empty bands): 41 min on 4 vCPUs (AMD EPYC)."]}}